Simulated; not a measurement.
{"compound": "Mg(C11H25N2Si)2", "formula": "C22H50MgN4Si2", "g_per_mol": 451.1, "ligands_with_charges_guessed_from_their_bond_lengths": {"C11H25N2Si": "CC(C)[N-][Si](C)(C)CN1CCCCC1, bound by 2 N"}, "crystal": "The start is a measured structure (at 193 K, Colquhoun et al., 2011, doi:10.1021/om200587n; COD 4065147). As it's used here, it's in P2_1/c and is made of molecules, with 4 C22H50MgN4Si2 in a primitive cell.", "method": "Plane-wave PAW DFT in VASP 6.6.1, at 520 eV, without spin–orbit coupling. rev-vdW-DF2 relaxed the crystal, with its cell and in its starting symmetry unless a mode at Γ proved clearly unstable, and the free molecule. r²SCAN-D4, r²SCAN+rVV10 and, in all but the dearest crystals, PBE0-D4 are single points on those structures. The compound is taken to stay this crystal and to evaporate whole: melting, other crystal forms, the loss of a ligand and decomposition weren't calculated, so a value doesn't show that it can be sublimed. Each molecule is in a cube that keeps it over 9 Å from its images, with a dipole correction. The crystal's k-mesh is 2×1×1 for its energies, in a primitive cell of 10.4×15.9×16.5 Å, and repeats over at least 10.5 Å for its relaxation. PBE0's exact exchange is cut off at 7 Å in both phases. No larger or smaller molecule was tried in the vapour. Its vibrations weren't calculated, so it has no vapour pressure, and the crystal's stability is untested.", "known_errors": ["In a check against measurements, rev-vdW-DF2 met our marks for enthalpies and temperatures, but missed our mark for changes between like compounds. They're mostly halides, carbonyls, cyclopentadienyls and β-diketonates, with no amide or alkoxide. Some vibrations, single points and gases' shapes were redone after its first scores.", "On 69 measured crystals the enthalpy's mean error was 13% in rev-vdW-DF2, 13% in r²SCAN-D4, 19% in r²SCAN+rVV10 and 11% in PBE0-D4, with biases of +8%, +3%, +17% and +3%. Part of that is the measurements', as two of one compound differ by 13% on average, in the 39 that have several. In rev-vdW-DF2 the change between 92 like pairs was off by 14 kJ/mol (81% of its mean size), with the right sign in 40 of the 53 changes of 10 kJ/mol or more.", "On 29, the kelvins at which a measured pressure is reached were off by 8%, 12%, 8% and 12%, in that order of methods, and the pressures by a mean 1.0, 1.6, 1.0 and 1.7 powers of ten. For the 16 metal-organics, hypothetical packings included, log10 of the calculated pressure over the measured one averaged +1.2, +1.9, +0.1 and +2.4, and 9 M(acac)3's entropies of sublimation were 12 to 20% too high, which r²SCAN+rVV10's high enthalpies offset.", "Hypothetical packings were off by 24% in 25 enthalpies and 15% in 6 temperatures, in rev-vdW-DF2. The worst temperature, ZrBr4's, was off by -44%.", "A second DFT program, our DFT code, repeated 44 early crystals' static energies on the same structures. It differed by a mean 1.5% in r²SCAN+rVV10, but was always lower in rev-vdW-DF2: by 4 to 7% for compounds with carbon, and by up to 18% for halides.", "In small crystals, 680 eV (six tested) or finer grids (five) moved the static energies by 0.6% at most. Another 3 Å on the least vacuum and the mesh's least repeat (eleven) moved them by up to 0.3%, or 2% in SbI3. A larger cell for the vibrations moved six crystals' entropies by up to 1.6%, and their lowest optical modes by up to 7%, but in 39 whose first cell had forces of over 0.04 eV/Å it moved the entropy by up to 6%, and in 17 of those a low mode by 10 to 58%. ", "For a random 30 early molecules of over 35 atoms, a longer search of the gas's shapes, from another seed, gained at most 0.6 kJ/mol (0.3% of the static energy). "], "spin": {"net_unpaired_electrons": "0", "about": "No other spin of the crystal's own molecule was calculated."}, "sublimation": [{"change": "Mg(C11H25N2Si)2, crystal → Mg(C11H25N2Si)2, gas", "static_energy_kJ_per_mol": {"rev-vdW-DF2": 146.7, "r²SCAN-D4": 127.1, "r²SCAN+rVV10": 148.8, "PBE0-D4": 120.2, "range": "28.6 kJ/mol, 21% of their mean size"}, "enthalpy_at_298_K_kJ_per_mol_guessed_as_2RT_less": {"rev-vdW-DF2": 141.7, "r²SCAN-D4": 122.1, "r²SCAN+rVV10": 143.8, "PBE0-D4": 115.2, "range": "28.6 kJ/mol, 22% of their mean size"}}], "parts_of_the_first_static_energy_kJ_per_mol": {"parting_the_rigid_molecules_in_rev-vdW-DF2": 150.3, "their_relaxing_in_the_gas_in_rev-vdW-DF2": -3.6, "the_D4_term_of_r²SCAN-D4": 91.7, "the_D4_term_of_PBE0-D4": 138.7}, "in_rev-vdW-DF2": {"mean_bonds_Å": {"measured": {"Mg–N": 2.123}, "relaxed_crystal": {"Mg–N": 2.118}, "gas": {"Mg–N": 2.124}}, "crystal": {"density_g_per_cm3": 1.114, "short_contacts_between_molecules_Å": {"H···H": 2.11, "C···H": 2.68, "C···C": 3.74}, "space_group": "P2_1/c", "hall_symbol": "-P 2ybc", "cell_Å_and_degrees": [15.926, 10.42, 16.515, 90.0, 100.91, 90.0], "fractional_sites": "Si 0.5970 0.8096 0.9098; Si 0.8988 0.5155 0.8145; Mg 0.7491 0.6546 0.8714; N 0.6478 0.7678 0.8319; N 0.7909 0.5156 0.8044; N 0.7047 0.6010 0.9861; N 0.8763 0.7533 0.8983; C 0.5508 0.7044 0.7015; C 0.5853 0.9361 0.7284; C 0.7226 0.4911 0.6563; C 0.7551 0.2960 0.7459; C 0.7383 0.3259 0.0235; C 0.8603 0.0368 0.8990; C 0.8067 0.4292 0.0484; C 0.6743 0.3709 0.9479; C 0.8287 0.9568 0.8216; C 0.8569 0.9556 0.9753; C 0.6191 0.7986 0.7446; C 0.7319 0.4392 0.7445; C 0.7654 0.5579 0.0610; C 0.6370 0.5017 0.9630; C 0.8791 0.8320 0.8234; C 0.9068 0.8315 0.9733; C 0.4808 0.7606 0.8997; C 0.5984 0.9848 0.9406; C 0.9444 0.5567 0.7194; C 0.9610 0.3674 0.8573; C 0.6642 0.7246 0.0038; C 0.9343 0.6409 0.8991; H 0.5735 0.6047 0.7109; H 0.5341 0.7227 0.6344; H 0.4918 0.7135 0.7271; H 0.5255 0.9493 0.7520; H 0.5706 0.9564 0.6615; H 0.6316 0.0083 0.7581; H 0.6727 0.4395 0.6131; H 0.7833 0.4803 0.6340; H 0.7061 0.5939 0.6544; H 0.8147 0.2809 0.7220; H 0.7041 0.2389 0.7076; H 0.7653 0.2582 0.8093; H 0.7678 0.2339 0.0110; H 0.7046 0.3084 0.0751; H 0.8212 0.1242 0.8989; H 0.9267 0.0689 0.9001; H 0.8507 0.4027 0.1061; H 0.8456 0.4385 0.9998; H 0.6214 0.3014 0.9315; H 0.7067 0.3783 0.8947; H 0.7605 0.9334 0.8179; H 0.8345 0.0106 0.7653; H 0.8838 0.0079 0.0324; H 0.7897 0.9335 0.9780; H 0.6749 0.7892 0.7131; H 0.6672 0.4449 0.7609; H 0.7302 0.5505 0.1130; H 0.8140 0.6339 0.0775; H 0.5933 0.5357 0.9072; H 0.5996 0.4949 0.0134; H 0.8535 0.7726 0.7690; H 0.9472 0.8526 0.8214; H 0.9756 0.8542 0.9758; H 0.9038 0.7712 0.0276; H 0.4406 0.8168 0.8503; H 0.4575 0.7804 0.9574; H 0.4699 0.6584 0.8843; H 0.6625 0.0281 0.9464; H 0.5777 0.9959 0.0003; H 0.5542 0.0411 0.8947; H 0.0138 0.5760 0.7358; H 0.9136 0.6408 0.6858; H 0.9358 0.4749 0.6762; H 0.9407 0.3321 0.9136; H 0.0301 0.3898 0.8731; H 0.9533 0.2881 0.8125; H 0.7165 0.7900 0.0316; H 0.6257 0.7088 0.0525; H 0.9382 0.5924 0.9593; H 0.0003 0.6757 0.8979"}, "gas": {"Mg(C11H25N2Si)2": {"search": "The learned potential OrbMol-v2 relaxed 24 shaken starts, with any groups turned, and no other isomer tried. DFT relaxed the shape that it has in the crystal's start, and the potential's lowest. They ended within 0.3 kJ/mol.", "ligand_atoms_at_bonding_distance": "Mg has 4 N", "dipole_D": 4.0, "structure_Å": "Si -1.953 2.006 -1.345; Si 2.053 -1.983 1.226; Mg 0.020 0.005 -0.024; N -0.304 1.629 -1.163; N 1.487 -1.351 -0.249; N -2.104 -0.666 -0.241; N 0.513 0.291 2.140; C 0.982 1.784 -3.296; C 0.663 3.833 -1.880; C 3.321 -0.772 -1.839; C 2.409 -3.111 -1.785; C -2.179 -3.610 -0.562; C 0.278 3.163 2.831; C -2.116 -2.936 0.809; C -1.547 -2.689 -1.606; C 1.335 2.639 1.859; C -0.926 2.220 2.822; C 0.794 2.302 -1.860; C 2.074 -1.628 -1.562; C -2.750 -1.550 0.761; C -2.191 -1.306 -1.583; C 1.700 1.191 2.169; C -0.495 0.787 3.111; C -2.675 1.985 -3.100; C -2.600 3.631 -0.605; C 3.878 -1.702 1.664; C 1.774 -3.825 1.591; C -2.811 0.647 -0.282; C 0.937 -1.087 2.517; H 1.082 0.688 -3.301; H 1.882 2.216 -3.767; H 0.109 2.048 -3.916; H -0.207 4.140 -2.487; H 1.557 4.304 -2.321; H 0.523 4.234 -0.864; H 3.683 -0.907 -2.873; H 4.137 -1.049 -1.151; H 3.099 0.296 -1.688; H 3.219 -3.431 -1.107; H 2.749 -3.292 -2.818; H 1.533 -3.750 -1.591; H -1.661 -4.582 -0.539; H -3.234 -3.812 -0.827; H -0.029 4.185 2.556; H 0.698 3.216 3.853; H -2.631 -3.538 1.576; H -1.061 -2.845 1.118; H -1.646 -3.108 -2.621; H -0.470 -2.585 -1.390; H 0.938 2.695 0.831; H 2.252 3.250 1.898; H -1.679 2.525 3.568; H -1.410 2.264 1.832; H 1.739 2.077 -1.318; H 1.326 -1.356 -2.341; H -3.831 -1.638 0.512; H -2.687 -1.050 1.742; H -1.696 -0.635 -2.302; H -3.264 -1.375 -1.871; H 2.424 0.806 1.434; H 2.171 1.118 3.175; H -0.063 0.723 4.134; H -1.356 0.099 3.083; H -2.405 1.080 -3.668; H -2.313 2.853 -3.675; H -3.776 2.053 -3.070; H -2.181 3.830 0.394; H -3.700 3.602 -0.510; H -2.352 4.491 -1.247; H 4.075 -1.982 2.714; H 4.200 -0.658 1.525; H 4.527 -2.333 1.034; H 0.769 -4.162 1.291; H 1.890 -4.028 2.671; H 2.507 -4.454 1.062; H -2.876 1.015 0.758; H -3.861 0.491 -0.613; H 0.018 -1.687 2.651; H 1.430 -1.063 3.515"}}}, "run_times": ["r²SCAN single point on a molecule, to choose its spin, in VASP (79 atoms): 58 s on 32 vCPUs (AMD EPYC).", "rev-vdW-DF2 relaxation of a crystal and its cell in VASP (316 atoms): 1,139 s on 32 vCPUs (Intel Xeon).", "single points on a crystal, up to r²SCAN+rVV10, in VASP (316 atoms): 772 s on 32 vCPUs (AMD EPYC).", "single points on a crystal, up to PBE0, in VASP (316 atoms): 3,125 s on 32 vCPUs (AMD EPYC).", "rev-vdW-DF2 single point on a molecule in its crystal's shape, in VASP (79 atoms): 130 s on 32 vCPUs (AMD EPYC).", "a search of a molecule's shapes, with the learned potential OrbMol-v2 (79 atoms): 164 s on 8 vCPUs (AMD EPYC).", "rev-vdW-DF2 relaxation of a molecule in VASP, 2 runs (79 atoms): 420 to 682 s each on 32 vCPUs (Intel Xeon).", "single points on a molecule, up to r²SCAN+rVV10, in VASP (79 atoms): 529 s on 32 vCPUs (Intel Xeon).", "single points on a molecule, up to PBE0, in VASP (79 atoms): 1,261 s on 32 vCPUs (AMD EPYC)."]}